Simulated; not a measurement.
{"formula": "Hf4Ni3Cu", "space_group": "Pmm2", "property": "optical response and colour of a metal", "method": {"name": "r²SCAN", "program": "dft", "known_error": "In our tests on 21 metals, its reflectance near 633 nm missed the measured one by 4 percentage points in the median, but by 19 to 28 in copper, TiN and AuAl₂, and in an earlier test by 38 in VN."}, "notes": ["The spectrum is that of independent particles, without local fields or spin–orbit coupling. The free electrons' damping isn't calculated, but taken as 0.1 eV. The transitions between bands are smeared by 0.1 eV, and their lifetimes, which would smooth peaks and dips, are left out.", "A reflectance is a flat surface's at normal incidence, and the colour is that of its mirror reflection in daylight. They and ε are means over polarisations. The film is free-standing and has that mean ε, and the sunlight is AM1.5G. The sphere is far smaller than the wavelength, and a value for a range is a mean over photon energy.", "The lowest plasmon is taken as the first energy at which ε₁ rises through zero with an ε₂ under 2, or under 5 if that zero is sharp. The strongest peak of energy loss can lie far higher. Over 8 eV ε₁ often grazes zero, so the plasmon can be many eV wide, and another zero could have counted. Its energy hasn't been tested against measurement."], "structure": {"cell": {"a": 3.226, "b": 4.08, "c": 9.868}, "sites": [["Hf", "1a", 0, 0, 0], ["Hf", "1b", 0, 0.5, 0.2875], ["Hf", "1c", 0.5, 0, 0.5038], ["Hf", "1d", 0.5, 0.5, 0.7776], ["Ni", "1a", 0, 0, 0.7255], ["Ni", "1b", 0, 0.5, 0.5585], ["Ni", "1c", 0.5, 0, 0.223], ["Cu", "1d", 0.5, 0.5, 0.0633]], "relaxed_in": "r²SCAN", "starting_structure": "a calculated one from the Alexandria database"}, "values": {"unscreened_plasma_energy_of_free_electrons_eV": 3.14, "least_unscreened_plasma_energy_over_polarisations_eV": 2.61, "polarisation_of_plasmon_and_onset": "along a", "lowest_plasmon_eV": 15.63, "interband_onset_eV": null, "reflectance_percent": {"450 nm": 48, "550 nm": 52, "633 nm": 52, "650 nm": 53}, "permittivity_at_633_nm": {"ε1": 0.15, "ε2": 17}, "interband_ε2": {"0.5 eV": 70, "0.75 eV": 54, "1 eV": 42, "1.25 eV": 34, "1.5 eV": 26, "2 eV": 18, "3 eV": 12, "5 eV": 9.4}, "colour_CIELAB": {"L*": 77, "a*": -2, "b*": 4, "C*": 4}, "sunlight_absorbed_by_an_opaque_piece_percent": 42, "daylight_through_a_10_nm_film_percent": 25, "width_of_hyperbolic_range_eV": 0.0, "absorption_of_a_small_sphere_in_water_um2_per_um3": {"400 to 700 nm": 16, "700 to 1350 nm": 5.1}, "mean_interband_ε2_from_800_to_2500_nm": 44}, "ground_state": {"method": "r²SCAN", "program": "dft", "energy_above_hull_meV_per_atom": 19, "magnetic_order": "none"}, "notes_on_the_results": {"notes": ["The free electrons' plasma energy is 3.14 eV (3.8 along a, 2.8 along b and 2.6 along c). The plasmon is given for light polarised along a, where the crystal conducts best. That polarisation's ε₁ first rises through zero at 3.39 eV, but with an ε₂ of 11 that is too damped to count as a plasmon. The lowest zero that is sharp, or has little loss, is the plasmon at 15.63 eV.", "For light polarised along a, the ε₂ of the transitions between bands is already over 1 at 0.3 eV, the lowest energy that is looked at, so no onset is given. A clear window, in which it stays under 1 just above the plasmon, is looked for only where the plasmon lies under 5 eV.", "At 633 nm, by axis, ε is −5.3 + 18i along a, 4.7 + 17i along b and 1.1 + 17i along c. Depending on the polarisation, it reflects 59% along a, 48% along b and 50% along c, a contrast of 11 points.", "The absorption of a small sphere of it in water has no strong, clear peak between 0.5 and 5 eV, but rises to 51 μm² per μm³ by 5 eV. The sphere's plasmon needs ε₁ near −3.5 and a small ε₂.", "From 1.57 eV to 3.38 eV, ε₁ is negative for one polarisation and positive for another, and that is the widest of several such stretches. But to count as hyperbolic it has to be larger in size than ε₂ in both, and no such range is 0.05 eV wide. Within that stretch it comes nearest at 1.96 eV, where ε is −5.2 + 18i along a, 4.7 + 17i along b and 1.1 + 17i along c."]}, "run_times": {"this_property": ["r²SCAN single point with independent-particle optics (8 atoms, 480 k-points, 240-point k-mesh for the optics, 166 bands, k·p interpolation between the k-points): 3.3 min on 4 vCPUs (AMD EPYC)."]}}